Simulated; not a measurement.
{"film": "NiSi", "face": "NiSi(010)", "precursor": "Ni(Me-amd)2", "co_reactants": ["SiCl4", "H2"], "abbreviations": {"HMe-amd": "N,N'-dimethylacetamidine, C4H10N2", "Me-amd": "N,N'-dimethylacetamidinate, C4H9N2"}, "about": "A calculated cycle of thermal atomic layer deposition (ALD), in growth on one face of the film itself, so it says nothing of nucleation on another material. Its values are calculated, and use a measurement only where they say so. The precursor and the process may never have been tried, and volatility wasn't calculated. * marks an adsorbed species, (g) a gas and (s) a solid. Formulas show which atoms are joined, and no multiple bonds.", "caveat": "In rev-vdW-DF2's tests of this slab with Cl, CO and an adatom, a finer k-mesh than the energies' moved an energy of adsorption by up to 0.01 eV (0.9%), a wider cell (where the site was the same) by 0.05 eV (3.9%), and more held layers by 0.03 eV (2.3%), where the percentages are of those energies' mean size. Large adsorbates in the wide cell also shift the top atoms sideways, by up to 0.5 Å, which those tests don't cover. ", "series": ["Thermal ALD on NiSi(010) with SiCl4 and then H2, in which the metal's precursor changes", "Thermal ALD on NiSi(010) from Ni(Me-amd)2, in which the co-reactant changes", "Thermal ALD from Ni(Me-amd)2 and SiCl4 and then H2, in which the film or its face changes"], "conditions": "Ni(Me-amd)2 at 10 Pa for 2 s, then SiCl4 at 100 Pa for 10 s, then H2 at 100 Pa for 10 s, each followed by 5 s in vacuum.", "method": {"slab": "The slab was cut from the crystal at rev-vdW-DF2's lattice (a = 5.156, b = 3.364, c = 5.600 Å), and is 6.7 Å thick, with its lowest 40% of atoms held and Ni and Si outermost. In rev-vdW-DF2 its surface energy is 16% above that of the lowest face that was tried, (111), at chemical potentials midway between those of the film's equilibria with its two neighbouring solids.", "dft": "Plane-wave PAW DFT in our DFT code. Each adsorbed fragment and each step was calculated alone on a slab about 11 to 14 Å wide. Learned potentials proposed poses and paths, and rev-vdW-DF2 gave the structures and the adsorbates' harmonic vibrations. r²SCAN+rVV10, optB88-vdW and RPBE are single points on those. optB88-vdW is close kin to rev-vdW-DF2, so their agreement shows little. RPBE has no dispersion, and can leave a molecule unbound on those structures, which acts as a false barrier to its landing, so its kinetics means little for bulky precursors.", "network": "The steps were listed by rule: the loss of each ligand, the scissions of small fragments, chosen transfers of H and of ligands, and the ways to volatile products. A step outside that list may be faster. A metal complex or silane that any of our cycles doses is taken only in the pose in which it lands, even where a step makes it on the face. Some have a form that is lower by 0.2 to about 2 eV, so such a step can be far too slow. A larger ligand breaks down only by the one or two routes that a rough search with the learned potential PET-MAD found easiest, and takes H in one order. That choice matters: for one Ru precursor, adding other cycles' carbon fragments cut the growth 7 to 600 times, and the precursor's own deposition thousands of times.", "rates": "Harmonic transition-state theory, on the adsorbates' own modes less a saddle's lowest, with those under 50 cm⁻¹ raised to that, and ideal gases with their full entropy. There's no tunnelling, and equivalent paths count once. Diffusion and a molecule's landing in its adsorbed state are assumed to have no barrier. An atom joins or leaves a solid, with no barrier, as a bare adatom. On a flat face a lone one usually lies well above the solid, so the last ligand may leave more easily at a real step or island. A metal atom can also do so with one of the face's O, as at a kink, and in a further run with one halogen. Either can give etching, which may or may not be real. Where DFT's layers of a compound film's own elements, or of Al or Zn, gather into islands, atoms also pass straight between those and the solids, which can speed etching as well as growth, though a step's values are a lone adatom's. Other atoms first have to leave theirs.", "simulation": "Our own mean-field rate equations, with 15 sites a nm² and nothing fitted to measurements, ran from the clean face for up to 100 cycles. Residues can go on building up for thousands, so even a growth that isn't marked as still changing may later fall, or stop. By-products never return, one with a metal, Si or B but no C or H leaves no faster than its vapour pressure in that functional allows (where it isn't also a reactant, and the calculated solids and 100 Pa of O2 can make it up; RPBE's is often many powers of ten above the others', and can give false etching), and the face keeps its structure. In a cycle, residues stay on top and block the face, and a solid that their chemical potentials favour is only noted. The precursor was also run by itself, on the steps that all its cycles on this face share, and once more with its metal's carbides, nitrides, oxides and phosphides free to grow and one atomic layer of the film within reach. Any carbon of its own can also become graphite, with no barrier, in a third such run, and in no other. In those three its own O, and its N except on a nitride, are crowded as its other fragments are. No other solid has a surface of its own, so the model can miss the growth of an oxide that ends a real window. The cycles ended sooner only where they repeated exactly, or were very slow to integrate. Any others are marked as still changing if their deposit varied by over 5% plus 0.005 atoms a nm² in the last 30, unless they swing. A swing's mean can depend on the time steps. The metal and each calculated compound of the film's two elements can grow, with no barrier to nucleation or to mixing, though a bare metal atom reaches a compound only through its pure solid, and one atomic layer of the earlier film can react in each cycle, or in the whole of a reactant's run by itself. Many windows rest on that depth. Si or B that nothing takes up stays adsorbed, so its dose limits itself by assumption. Bare foreign adatoms that are under 1e-20 a site name no solid, unless the face also holds islands of them, or bare carbon chains.", "crowding": "A fragment's binding weakens as in DFT's layers of it, or of one with the same two or more atoms other than H, and steeply beyond the densest, which a small cell can make too sharp for a large ligand. Any other, and NH3, is raised by the layer's spreading pressure times its van der Waals footprint, and if it's volatile by at most its binding. Any attraction in DFT's layers is left out, unless single atoms gather into islands. A gas with a calculated vapour pressure counts as volatile above 1e-4 Pa, a sharp switch that can itself start or stop the growth. Only this cycle's own layers lend their curves, so another cycle on this face may crowd the same fragment differently. A molecule that may lie on top of the layer takes almost no room, so one that evaporates slowly can pile up past a layer. A metal complex's saddle is raised as its reactants are, and any other by the mean of its two sides. There are no hydrogen bonds between unlike species, so NH3 and H2O are hindered too much. In 5678 of our rev-vdW-DF2 calculations of a fragment or a saddle in a layer of another, made after this rule was chosen, the mean rise was 0.52 eV, and 0.80 eV by this rule, whose mean error was 0.50 eV (77% of the rises' mean size). 40% of those layers were of O, CO, Cl or F, and 75% on pure metals. A full layer can jam, since a step's products need their whole size in it, which can give a false lack of growth. Growth can be very sensitive to those sizes: making one residue 7% smaller cut one cycle's a hundredfold, and giving fragments that differ only in H their own sizes, in place of one, moved some onsets by over 200 K, in several functionals alike. The model also assumes that H crowds only H, that bare metal atoms crowd only each other, that a co-reactant's own O, N, halogen, Si, B, Al or Zn species crowd only each other (but for O beside a halide or oxide precursor), and that all the rest crowd each other. In DFT's layers those groups do crowd each other. The assumption stands in for a real layer's defects and for reactions on top of it, so the groups' amounts can add up to more than a real face holds. One further run has a single group. Where a layer was calculated in two cells, and its lone fragment binds more strongly in the wider one than in the narrower, that gain is left out, as is any smaller repulsion."}, "checks_against_measurements": ["This model missed our pass mark against published processes (70% of each outcome right, and temperatures within 50 K, better than guessing their median and 75% in order). So did an earlier version, whose cases guided its changes. It ran at its own doses, on flat faces, and is fitted to no case, but wasn't built blind to any. Growth counted, self-limited or not, at any temperature that the paper tried, unless one foreign solid stayed favoured. The figures are rev-vdW-DF2's. Its new cases are too few for a pass. Of 6 processes that grew the metal, it grew it in 3, but all of those are just old cases with one more dose. In 6 that grew an oxide or a nitride, it grew no metal, but nothing else either. For 7 precursors, its temperatures of decomposition were a mean 219 K from the published ones (42% of the absolute temperature; +162 K with its sign), or 120 K (23%; +40 K) if their carbon can become graphite, against 85 K for guessing their median. Many of the published ones are only upper bounds, and one is disputed. On the old cases, which are no test of the changes, it grew the metal in 19 of the 24 that did (RPBE in 4, and rev-vdW-DF2 in 2 if every adsorbate crowds every other), and wrongly in 3 of the 11 that didn't. It was off by 78 K (16%; +58 K) in 18 lowest reported temperatures of growth, against 47 K for guessing, and by 267 K (50%; +255 K) in 8 of decomposition, or 126 K (24%; +37 K) with graphite, against 86 K. Temperatures outside 50 to 650 °C count as those ends, and without graphite 9 of the 15 precursors didn't decompose below 650 °C. Most of the processes that grew the metal burn the ligands of Ru, Rh or Ir, and none confirms the model's growth from a chloride, or of a silicide or an aluminide.", "The model also missed our pass mark on published processes for Co, Cu, Ni, Pt, W and four nitrides, with no silicide or aluminide among them. They were listed beforehand, but the model was then changed after runs on closely related cycles, and a few weren't calculated. In rev-vdW-DF2 it grew the metal in 13 of 15 that did (7 if every adsorbate crowds every other, and 4 in RPBE), though two of those were only a Cu precursor's own decomposition. The count stayed at 13 until more of nitrogen's steps were added, which made it 14, but that came after these results had been seen, so the gain is no test. It grew the metal in just 2 of 12 more that had been set aside as poorer tests. It grew a conducting nitride in 2 of 10 that did, and only from 450 °C. Of 28 that gave an oxide, another nitride or nothing, it wrongly grew the conductor in 11 (4 with that crowding), and nothing in 14. With O₂ or O₃ as the only co-reactant, all 12 processes of Co, Cu, Ni and W really gave oxides, but it gave the metal in 7. It was off by a mean 122 K (23% of the absolute temperature; +89 K with its sign) in 11 lowest reported temperatures of growth, most of all on the nitrides, against 79 K for guessing their median. In 11 temperatures of decomposition, many only bounds and none on Cu or Ni, it was off by 264 K (51%; +264 K), or 135 K (26%; +84 K) with graphite, against 66 K. Those figures count as 650 °C the 2 that didn't grow below that, and the 7 that didn't decompose (1 with graphite).", "Against the tabulated enthalpies of 26 whole reactions of 12 precursors (halides, carbonyls and RuO₄), for each molecule of precursor, the mean absolute error was 1.57 eV (47% of the mean size) in rev-vdW-DF2, 1.59 (47%) in r²SCAN+rVV10, 1.94 (57%) in optB88-vdW and 1.76 (52%) in RPBE. Every one was too far uphill in every method, so the methods' spread doesn't show this error. VASP repeated three of them in all but RPBE, and was a further 0.05 to 0.36 eV uphill (2% to 13% of the error). In rev-vdW-DF2, 93 differences between them of over 0.3 eV (5.1 on average) were 15% off, and 95% had the right sign. So rev-vdW-DF2 missed our pass mark (0.5 eV and 15%). For 3 that burn two precursors' ligands, the mean absolute error was 5.53 eV (8.9% of the mean size) in rev-vdW-DF2, 4.46 (7.1%) in r²SCAN+rVV10, 5.67 (9.1%) in optB88-vdW and 4.88 (7.8%) in RPBE. So rev-vdW-DF2 missed our pass mark (the same).", "Against 15 barriers of small molecules on Ru, Rh, Ir and NiAl, derived from measurements (three are those of functionals that match molecular beams, one of them RPBE), the mean absolute error was 0.41 eV (46% of the mean size) in rev-vdW-DF2, 0.50 (55%) in r²SCAN+rVV10, 0.35 (39%) in optB88-vdW and 0.16 (18%) in RPBE. On average rev-vdW-DF2 put the 7 from the gas 0.56 eV (77%) too low, the 5 splittings on the surface 0.29 eV (31%) too low and the 3 recombinations 0.28 eV (22%) too high. In rev-vdW-DF2, 29 differences between them of over 0.2 eV (0.87 on average) were 58% off, and 86% had the right sign. So rev-vdW-DF2 missed our pass mark (0.2 eV and 25%, with differences under 50% off and 85% right in sign). RPBE met it. Trends between faces are barely tested. No measured case had a halogen, a precursor or a large ligand, or was on Mo or a silicide.", "Against 9 binding energies of H, O and small molecules on Ru, Rh and Ir, derived from measurements, the mean absolute error was 0.33 eV (29% of the mean size) in rev-vdW-DF2, 0.49 (43%) in r²SCAN+rVV10, 0.33 (29%) in optB88-vdW and 0.29 (25%) in RPBE. In rev-vdW-DF2, all of them were too strong. RPBE's error is mostly that of NH₃ and two alkanes, which it binds too weakly or not at all. In rev-vdW-DF2, 7 differences between them of over 0.2 eV (0.61 on average) were 25% off, and 100% had the right sign. So rev-vdW-DF2 missed our pass mark (0.2 eV and 25%, with differences under 50% off and 85% right in sign). Trends between faces are barely tested. No measured case had a halogen, a precursor or a large ligand, or was on Mo or a compound."], "this_network": {"fragments": 89, "steps": {"with a saddle": 132, "with no saddle on their lowest proposed path": 6, "with an estimated top": 5, "dropped, since a fragment of theirs falls apart by itself": 1}, "layers": 18}, "how_steps_are_given": "Each functional's list is the reaction energy and the barrier (electronic, in eV), and log10 of the rate constant per second at 200, 300 and 400 °C. All are for the bare face, and count from reactants that lie apart, so crowding changes them. A rate is the constant times each reactant's coverage, and a landing's is for one site at its dose's pressure. The bonds and the prefactor are rev-vdW-DF2's, and the prefactor goes with the electronic barrier at 300 °C. The lists of fastest steps rank only scissions, chosen transfers and desorption, and not additions or most other reverse steps, which may be faster.", "cycle": {"simulation": "rev-vdW-DF2's at 175 °C", "outcome": "unlimited growth, off the film's composition, with solid C favoured", "its last cycle's balance for each Ni atom, to two figures, without traces but with side reactions, which an endless supply of gas can make huge": "Ni(Me-amd)2(g) → 0.97 Ni(s) + 2 CH3NC(CH3)NCH2(g) + H2(g)", "doubt": "For its gases to leave at 175 °C, the model's crowding has to weaken their binding: CH3NC(CH3)NCH2's by at least 1.9 eV. On a real face they may stay, or react in another way.", "route": "One closed route along that cycle's net flows, for one unit of Ni. Others run beside it, so its net reaction needn't be the balance. On balance this route takes up no SiCl4 and H2.", "net": {"reaction": "Ni(Me-amd)2(g) → Ni(s) + 2 CH3NC(CH3)NCH2(g) + H2(g)", "electronic energy, and free energy at 200, 300 and 400 °C with each gas at 1 bar, in eV": {"rev-vdW-DF2": [1.84, 0.12, -0.17, -0.46], "r²SCAN+rVV10": [2.14, 0.43, 0.13, -0.16], "optB88-vdW": [1.84, 0.13, -0.17, -0.46], "RPBE": [1.48, -0.24, -0.53, -0.83]}, "agreement": "The functionals disagree on the sign at 300 °C, where they differ by up to 0.66 eV, or 264% of its mean size.", "by_other_methods": {"about": "Enthalpy at 298 K, partly from measurement. The gases and the solid's free atoms are in each method, in Gaussians, with rev-vdW-DF2's vibrations. The atoms condense by their elements' measured enthalpies of sublimation (CRC Handbook, 2000), and a compound forms from its elements in rev-vdW-DF2. It has no spin–orbit coupling, whose lowering of a heavy atom would put deposition further downhill. No rate or simulation uses it. Against the tabulated enthalpies of 12 reductions of gaseous halides and oxides by H₂, the mean absolute error was 0.46 eV (20% of the mean size) in ωB97M-V, 0.55 (23%) in ωB97M(2) and 0.35 (15%) in CCSD(T). So ωB97M-V missed our pass mark (0.5 eV and 15%). On the 26 reactions by which the slabs' methods were checked, the mean absolute error was 0.72 eV (21% of the mean size) in ωB97M-V, 0.85 (25%) in ωB97M(2) and 0.32 (9.4%) in CCSD(T). On the 3 that burn ligands, the mean absolute error was 1.68 eV (2.7% of the mean size) in ωB97M-V, 1.68 (2.7%) in ωB97M(2) and 0.32 (2.1%) in CCSD(T) (on the 1 that gave a value). No scored case had Rh or Ir. The double hybrid ωB97M(2) can break down on Ni and Co complexes: it gives 4.0 eV for Ni(CO)4 → Ni + 4 CO, over twice CCSD(T)'s 1.9. No scored case had Co.", "enthalpy_at_25_°C_eV": {"CCSD(T)": 1.85, "ωB97M-V": 1.36, "ωB97M(2)": 2.3}}}, "doses": [{"dose": "Ni(Me-amd)2", "sum": "Ni(Me-amd)2(g) → Ni(s) + 2 CH3NC(CH3)NCH2(g) + H2(g)", "steps": [{"step": "Ni(Me-amd)2(g) → Ni(Me-amd)2*", "rev-vdW-DF2": [-4.97, 0.0, 3.7, 3.7, 3.7], "r²SCAN+rVV10": [-5.52, 0.0, 3.7, 3.7, 3.7], "optB88-vdW": [-4.86, 0.0, 3.7, 3.7, 3.7], "RPBE": [-2.9, 0.0, 3.7, 3.7, 3.7]}, {"step": "Ni(Me-amd)2* → Ni(Me-amd)* + Me-amd*", "note": "Its lowest proposed path had no saddle. Any further barrier is the height of a pose on that path over the lowest one.", "rev-vdW-DF2": [-1.27, 0.0, 13.0, 13.1, 13.1], "r²SCAN+rVV10": [-1.49, 0.0, 13.0, 12.8, 12.7], "optB88-vdW": [-1.31, 0.0, 13.0, 13.1, 13.1], "RPBE": [0.0, 13.0, 13.1, 13.1], "log10_prefactor": 13.1}, {"step": "Ni(Me-amd)* → Ni(CH3NC(CH3)NCH2)* + H*", "times": "2", "rev-vdW-DF2": [-0.53, 1.17, 1.7, 3.6, 4.9], "r²SCAN+rVV10": [-0.65, 1.28, 0.6, 2.7, 4.2], "optB88-vdW": [-0.54, 1.24, 0.9, 3.0, 4.4], "RPBE": [-0.56, 1.35, -0.2, 2.0, 3.6], "bonds_at_the_saddle": "C–H 1.67 Å", "log10_prefactor": 13.9}, {"step": "Ni(CH3NC(CH3)NCH2)* → Ni* + CH3NC(CH3)NCH2*", "times": "2", "note": "Its lowest proposed path had no saddle. Any further barrier is the height of a pose on that path over the lowest one.", "rev-vdW-DF2": [-0.06, 7.8, 8.5, 9.0], "r²SCAN+rVV10": [-0.12, 0.4, 7.5, 8.3, 8.8], "optB88-vdW": [-0.05, 0.36, 8.0, 8.6, 9.1], "RPBE": [0.06, 0.48, 6.7, 7.6, 8.2], "log10_prefactor": 11.8}, {"step": "Ni* + Me-amd* → Ni(Me-amd)*", "rev-vdW-DF2": [0.24, 5.3, 6.7, 7.6], "r²SCAN+rVV10": [0.26, 0.9, 3.5, 5.2, 6.4], "optB88-vdW": [0.26, 5.4, 6.8, 7.7], "RPBE": [0.3, 0.69, 5.9, 7.1, 8.0], "bonds_at_the_saddle": "Ni–N 3.67 Å", "log10_prefactor": 13.1}, {"step": "CH3NC(CH3)NCH2* → CH3NC(CH3)NCH2(g)", "times": "2", "rev-vdW-DF2": [3.85, 3.85, -20.0, -13.1, -8.2], "r²SCAN+rVV10": [4.38, 4.38, -25.7, -17.7, -12.2], "optB88-vdW": [3.83, 3.83, -19.9, -13.0, -8.1], "RPBE": [2.4, 2.4, -4.6, -0.4, 2.6], "log10_prefactor": 20.8}, {"step": "2 H* → H2*", "rev-vdW-DF2": [0.8, 1.15, 1.7, 3.8, 5.2], "r²SCAN+rVV10": [1.01, 1.35, -0.4, 2.0, 3.7], "optB88-vdW": [0.84, 1.24, 0.8, 3.0, 4.6], "RPBE": [0.77, 1.17, 1.5, 3.6, 5.1], "bonds_at_the_saddle": "H–H 1.38 Å", "log10_prefactor": 13.9}, {"step": "H2* → H2(g)", "rev-vdW-DF2": [0.1, 0.1, 13.0, 13.1, 13.1], "r²SCAN+rVV10": [0.2, 0.2, 13.0, 13.1, 13.1], "optB88-vdW": [0.05, 0.05, 13.0, 13.1, 13.1], "RPBE": [-0.11, 0.0, 13.0, 13.1, 13.1], "log10_prefactor": 13.9}, {"step": "Ni* → Ni(s)", "reaction_energy_eV": {"rev-vdW-DF2": 0.43, "r²SCAN+rVV10": 0.46, "optB88-vdW": 0.39, "RPBE": 0.47}}]}]}, "competing_reactions": {"fastest_steps_of_each_reactant_and_ligand": {"Ni(Me-amd)2*": [{"step": "Ni(Me-amd)2* → Ni(Me-amd)* + Me-amd*", "values": "as above"}, {"step": "Ni(Me-amd)2* + H* → Ni(Me-amd)* + HMe-amd*", "note": "Its top isn't a converged saddle, but is held where a learned potential's was.", "rev-vdW-DF2": [-0.8, 0.8, 5.3, 6.8, 7.7], "r²SCAN+rVV10": [-0.9, 0.96, 3.6, 5.3, 6.5], "optB88-vdW": [-0.8, 0.9, 4.2, 5.8, 7.0], "RPBE": [0.82, 5.1, 6.6, 7.6], "log10_prefactor": 13.8}, {"step": "Ni(Me-amd)2* → Ni(CH3NC(CH3)NCH2)(Me-amd)* + H*", "rev-vdW-DF2": [-0.35, 1.05, 3.6, 5.3, 6.5], "r²SCAN+rVV10": [-0.44, 1.19, 2.1, 4.1, 5.5], "optB88-vdW": [-0.42, 0.99, 4.2, 5.8, 6.9], "RPBE": [1.11, 3.0, 4.8, 6.1], "bonds_at_the_saddle": "C–H 2.10 Å", "log10_prefactor": 14.5}, {"step": "Ni(Me-amd)2* → Ni(Me-amd)2(g)", "rev-vdW-DF2": [4.97, 4.97, -30.0, -21.0, -14.7], "r²SCAN+rVV10": [5.52, 5.52, -35.8, -25.8, -18.8], "optB88-vdW": [4.86, 4.86, -28.9, -20.1, -13.9], "RPBE": [2.9, 2.9, -8.0, -2.8, 0.8], "log10_prefactor": 22.7}], "SiCl4*": [{"step": "SiCl4* → SiCl4(g)", "rev-vdW-DF2": [0.39, 0.39, 12.1, 12.6, 13.0], "r²SCAN+rVV10": [0.46, 0.46, 11.4, 12.1, 12.5], "optB88-vdW": [0.5, 0.5, 10.9, 11.6, 12.1], "RPBE": [-0.28, 0.0, 13.0, 13.1, 13.1], "log10_prefactor": 16.1}, {"step": "SiCl4* → SiCl3* + Cl*", "rev-vdW-DF2": [-1.26, 0.47, 7.4, 8.2, 8.8], "r²SCAN+rVV10": [-1.45, 0.51, 6.9, 7.9, 8.5], "optB88-vdW": [-1.21, 0.51, 7.0, 7.9, 8.6], "RPBE": [-0.81, 0.82, 3.6, 5.1, 6.2], "bonds_at_the_saddle": "Si–Cl 2.15 Å", "log10_prefactor": 12.4}], "H2*": [{"step": "H2* → H2(g)", "values": "as above"}, {"step": "H2* → 2 H*", "rev-vdW-DF2": [-0.8, 0.35, 9.9, 10.4, 10.8], "r²SCAN+rVV10": [-1.01, 0.33, 10.0, 10.5, 10.8], "optB88-vdW": [-0.84, 0.4, 9.4, 10.0, 10.4], "RPBE": [-0.77, 0.39, 9.4, 10.0, 10.4], "bonds_at_the_saddle": "H–H 1.38 Å", "log10_prefactor": 13.5}], "Me-amd*": [{"step": "Me-amd* → CH3NC(CH3)NCH2* + H*", "rev-vdW-DF2": [-0.35, 1.18, 1.9, 3.7, 5.1], "r²SCAN+rVV10": [-0.51, 1.19, 1.8, 3.6, 5.0], "optB88-vdW": [-0.34, 1.22, 1.5, 3.4, 4.8], "RPBE": [-0.2, 1.48, -1.4, 1.1, 2.8], "bonds_at_the_saddle": "C–H 1.64 Å", "log10_prefactor": 14.1}]}, "the_precursor_alone": {"about": "One dose and purge of the precursor on the clean face at 400 °C, in rev-vdW-DF2's simulation.", "gases_given_off_less_taken_up_per_nm2": {"CH3NC(CH3)NCH2(g)": 16000, "Ni(Me-amd)2(g)": -8200, "H2(g)": 8000, "HMe-amd(g)": 260, "CH3CN(g)": 3.2, "CH3CHNCH3(g)": 2.1, "NH3(g)": 1.9}, "left_on_each_nm2": {"Ni*": 7.0, "N*": 3.2, "C2*": 1.1, "C*": 0.58, "CH*": 0.11}, "one_of_its_routes": "Ni(Me-amd)2(g) → Ni(s) + 2 CH3NC(CH3)NCH2(g) + H2(g)", "steps": [{"step": "Ni(Me-amd)2(g) → Ni(Me-amd)2*", "values": "as above"}, {"step": "Ni(Me-amd)2* → Ni(Me-amd)* + Me-amd*", "values": "as above"}, {"step": "Ni(Me-amd)* → Ni(CH3NC(CH3)NCH2)* + H*", "times": "2", "values": "as above"}, {"step": "Ni(CH3NC(CH3)NCH2)* → Ni* + CH3NC(CH3)NCH2*", "times": "2", "values": "as above"}, {"step": "Ni* + Me-amd* → Ni(Me-amd)*", "values": "as above"}, {"step": "CH3NC(CH3)NCH2* → CH3NC(CH3)NCH2(g)", "times": "2", "values": "as above"}, {"step": "2 H* → H2*", "values": "as above"}, {"step": "H2* → H2(g)", "values": "as above"}, {"step": "Ni* → Ni(s)", "values": "as above"}]}, "by_thermodynamics": {"about": "Each reactant's most favourable overall reaction by itself or with the film, whatever its rate, among the calculated solids and this network's gases, by rev-vdW-DF2's free energy at 300 °C.", "Ni(Me-amd)2": {"reaction": "23 NiSi(s) + Ni(Me-amd)2(g) → 12 Ni2Si(s) + Si3N4(s) + 8 SiC(s) + 9 H2(g)", "electronic energy, and free energy at 200, 300 and 400 °C with each gas at 1 bar, in eV": {"rev-vdW-DF2": [-8.22, -13.68, -14.43, -15.18], "r²SCAN+rVV10": [-9.9, -15.35, -16.11, -16.86], "optB88-vdW": [-9.29, -14.75, -15.51, -16.26], "RPBE": [-4.71, -10.17, -10.93, -11.68]}, "agreement": "The functionals agree on the sign at 300 °C, where they differ by up to 5.18 eV, or 36% of its mean size."}, "SiCl4": "none", "H2": "none"}, "decomposition_in_the_gas": {"method": "Single points in Gaussian bases in our DFT code, on PBE0-D3(BJ) structures, for the single steps that a search with the learned potential OrbMol-v2 found likeliest. Saddles have transition-state theory's rates, and bonds that break without one a ceiling, from rejoining at every collision. The rates are for 10 Pa of the vapour in 100 Pa of N2, and are forward ones alone, so less is lost where the products rejoin. Surfaces, chains and routes of several steps aren't counted, and can be far faster. Against 5 measured rates of silanes' and aluminium alkyls' eliminations at high pressure, the rates were off by a mean factor of 18.1 in ωB97M-V, 19.8 in PBE0-D3(BJ) and 86.0 in r²SCAN-D4. As free-energy barriers, in ωB97M-V, 8 differences between them of over 0.2 eV (0.68 on average) were 29% off, and 100% had the right sign. So ωB97M-V missed our pass mark (tenfold, with differences under 50% off and 85% right in sign). No transition metal's rate was checked, nor the slowing at low pressure. These rates aren't in the simulation.", "Ni(Me-amd)2": {"fastest_at_400_°C": "Ni(Me-amd)2 → NiH(Me-amd) + CH3NC(CH3)NCH2", "doubts": ["Some of these results are doubtful; see the notes after them."], "log10 of a ceiling on the calculated channels' forward rate per second at 200, 300 and 400 °C": {"ωB97M-V": [-7.4, -2.3, 1.3], "PBE0-D3(BJ)": [-8.8, -3.4, 0.4], "r²SCAN-D4": [-7.5, -3.5, -0.3], "ωB97M(2)": [-10.5, -4.7, -1.8], "CCSD(T)": [-9.3, -5.1, -1.8]}, "notes_on_the_results": {"doubts": ["The fastest channel, Ni(Me-amd)2 → NiH(Me-amd) + CH3NC(CH3)NCH2, needs a change of spin, so its real rate may be lower by many powers of ten.", "ωB97M-V's energy of Ni(Me-amd)2 → NiH(Me-amd) + CH3NC(CH3)NCH2 is 43 kJ/mol below CCSD(T)'s 326 (both electronic), so the main value is unsure.", "The energy of Ni(Me-amd)2 → NiH(Me-amd) + CH3NC(CH3)NCH2 by ωB97M(2) lies 43 kJ/mol outside the other functionals' 283 to 305 (all electronic). Either side may be wrong."]}}, "SiCl4": {"fastest_at_400_°C": "SiCl4 → SiCl3 + Cl", "log10 of a ceiling on the calculated channels' forward rate per second at 200, 300 and 400 °C": {"ωB97M-V": [-33.7, -25.2, -19.3], "PBE0-D3(BJ)": [-31.8, -23.6, -18.0], "r²SCAN-D4": [-31.6, -23.5, -17.9], "ωB97M(2)": [-33.3, -24.9, -19.1], "CCSD(T)": [-32.7, -24.4, -18.6]}}, "H2": {"fastest_at_400_°C": "H2 → 2 H", "log10 of a ceiling on the calculated channels' forward rate per second at 200, 300 and 400 °C": {"ωB97M-V": [-39.8, -31.6, -25.8], "PBE0-D3(BJ)": [-38.0, -30.1, -24.5], "r²SCAN-D4": [-39.4, -31.3, -25.6], "ωB97M(2)": [-39.8, -31.6, -25.8], "CCSD(T)": [-40.2, -31.9, -26.1]}}}}, "simulated_growth": {"about": "Simulated every 25 °C. Growth is the metal's atoms a nm² in the last cycle, and counts from 0.15. It's unlimited, as in chemical vapour deposition, if it's over 30 or if a dose of the precursor by itself still deposits over a quarter as much after 200 to 1,900 s of it, on the shared steps, which lack any traps or routes that this cycle's add. That deposit may then still be changing, by tenfold or more. What one reactant deposits otherwise is named at about that share, and etching is a net loss of the metal. Such rates assume an endless supply of gas. Self-limited growth needn't be saturated, since the cycle may clear the residues that stop a reactant by itself. A window is where growth is self-limited, the metal's share of the deposit is within 9 at.% of the film's, the precursor doesn't go on depositing with its residues, and no foreign solid is named. One is named only if it's favoured at the end of every dose (in unlimited growth, of the precursor's), among the elements and the incomplete set of compounds, nearly all binary, that were calculated. The face also has to hold over one atom a nm² of each of its foreign elements, even if only in whole ligands, so a solid may be favoured within a window too. Of several, the one that gains most for each of its atoms is named, though another may be more stable. All four functionals put every checked deposition from a halide, a carbonyl or RuO4 too far uphill, by about half of its enthalpy's mean size, so a lack of growth, or etching, may be false even where they agree.", "doubt": "Any metal from the precursor by itself grows at this compound face's rates, though it would soon cover the face, so such growth may be false. As the precursor lands, a ligand already lets go of much of its hold on the metal, so its binding includes that, and its first barriers aren't those of the whole molecule. Whether a search finds such a form is partly chance, and can make similar precursors' binding differ by over 2 eV. The precursor's carbon has no sink in the model's main runs, so any that stays shuts the face, and limits the growth by assumption. A lack of deposition by the precursor alone, or a window's upper end, is therefore no sign that it's stable. In the other limit, if its carbon can also become graphite with no barrier, which may be too easy, the precursor alone first goes on depositing at 175 °C in rev-vdW-DF2. Only bare C atoms and chains become graphite, so any other fragments can jam the face, and delay that by over 100 K. Near or below the simulated amounts of Ni*, DFT's layers rebuild the face or react, so their saturation is unsure, and a real face may go on reacting.", "rev-vdW-DF2": {"outcomes": {"50 to 100 °C": "no growth of NiSi, with solid Si3N4 favoured", "125 to 150 °C": "no growth of NiSi, with solid C favoured", "175 to 550 °C": "unlimited growth, off the film's composition, with solid C favoured", "575 to 650 °C": "unlimited growth, off the film's composition"}, "°C": [100, 150, 200, 250, 300, 350, 400], "Ni in a cycle": [0.0074, 0.13, 3.0, 39, 290, 1600, 7900], "Si in a cycle": [0, 0, 0.022, 0, 0.011, 0.097, 0.51], "Ni from the precursor alone, with no sink for its carbon": [0, 0.13, 3.0, 39, 320, 1700, 7400], "Ni from the precursor alone, if its residues can form solids, and its carbon graphite, with no barrier": [0, 0.13, 3.0, 39, 310, 1000, 7200], "earlier_cycles_that_did_grow_where_the_last_doesn't,_if_ten_or_more": {"125 °C": 12, "150 °C": 12}, "C left in broken ligands by its first dose": [22, 25, 25, 24, 15, 9.8, 3.0], "at_150_°C_where_the_cycles_give_no_growth": {"left_on_each_nm2": {"Ni*": 7.0, "SiN(C(CH3)(NCH3))(CH3)*": 3.0, "Ni(CH3NC(CH3)NCH2)*": 2.9, "H*": 0.62}, "most_limiting_step": "CH3NC(CH3)NCH2* → CH3NC(CH3)NCH2(g), in the dose and purge of Ni(Me-amd)2. Its barrier on the bare face is 3.85 eV. Made ten times faster both ways, it raises the growth a few cycles later from 0.13 to 0.42, the most of 5 tried that pile up no residue. Over the last 20 of 200 more cycles the mean growth is 0.42 with that haste, and 0.13 without."}}, "r²SCAN+rVV10": {"outcomes": {"50 to 125 °C": "no growth of NiSi, with solid Si3N4 favoured", "150 to 175 °C": "no growth of NiSi, with solid C favoured", "200 to 450 °C": "unlimited growth, off the film's composition, with solid C favoured", "475 to 650 °C": "unlimited growth, off the film's composition, with solid Si3N4 favoured"}, "°C": [100, 150, 200, 250, 300, 350, 400], "Ni in a cycle": [0, 0.0072, 3.2, 200, 1000], "Si in a cycle": [0, 0, 0, 0.019, 0, 0.012, 0.094], "Ni from the precursor alone, with no sink for its carbon": [0, 0.03, 3.2, 30, 130, 330], "Ni from the precursor alone, if its residues can form solids, and its carbon graphite, with no barrier": [0, 0.03, 3.3, 30, 100, 200], "still_changing_in_the_last_cycle": "150 °C", "earlier_cycles_that_did_grow_where_the_last_doesn't,_if_ten_or_more": {"175 °C": 11}, "C left in broken ligands by its first dose": [24, 25, 25, 25, 24, 18, 4.3], "at_175_°C_where_the_cycles_give_no_growth": {"left_on_each_nm2": {"Ni*": 6.9, "H*": 4.9, "SiN(C(CH3)(NCH3))(CH3)*": 3.2, "Ni(CH3NC(CH3)NCH2)*": 2.9}, "most_limiting_step": "CH3NC(CH3)NCH2* → CH3NC(CH3)NCH2(g), in the dose and purge of Ni(Me-amd)2. Its barrier on the bare face is 4.38 eV. Made ten times faster both ways, it raises the growth a few cycles later from 0.045 to 0.14, the most of 5 tried that pile up no residue. Over the last 20 of 200 more cycles the mean growth is 0.13 with that haste, and 0.044 without."}}, "optB88-vdW": {"outcomes": {"50 to 75 °C": "no growth of NiSi, with solid Si3N4 favoured", "100 to 150 °C": "no growth of NiSi, with solid C favoured", "175 to 400 °C": "unlimited growth, off the film's composition, with solid C favoured", "425 to 650 °C": "unlimited growth, off the film's composition, with solid Si3N4 favoured"}, "°C": [100, 150, 200, 250, 300, 350, 400], "Ni in a cycle": [0, 0.065, 1.3, 13, 47, 390], "Si in a cycle": [0, 0.0098, 0, 0, 0.01, 0.082, 0.44], "Ni from the precursor alone, with no sink for its carbon": [0.025, 0.069, 1.3, 16, 48, 140, 780], "Ni from the precursor alone, if its residues can form solids, and its carbon graphite, with no barrier": [0.025, 0.069, 1.3, 15, 48, 120, 680], "earlier_cycles_that_did_grow_where_the_last_doesn't,_if_ten_or_more": {"125 °C": 11}, "C left in broken ligands by its first dose": [18, 25, 25, 23, 12, 2.1, 0.51], "at_150_°C_where_the_cycles_give_no_growth": {"left_on_each_nm2": {"Ni*": 7.0, "H*": 3.4, "Ni(CH3NC(CH3)NCH2)*": 2.9, "SiN(C(CH3)(NCH3))(CH3)*": 2.5}, "most_limiting_step": "CH3NC(CH3)NCH2* → CH3NC(CH3)NCH2(g), in the dose and purge of Ni(Me-amd)2. Its barrier on the bare face is 3.83 eV. Made ten times faster both ways, it raises the growth a few cycles later from 0.065 to 0.2, the most of 6 tried that pile up no residue. Over the last 20 of 200 more cycles the mean growth is 0.24 with that haste, and 0.065 without."}}, "RPBE": {"outcomes": {"50 to 125 °C": "no growth of NiSi", "150 to 625 °C": "unlimited growth, off the film's composition, with solid C favoured", "650 °C": "unlimited growth, off the film's composition"}, "°C": [100, 150, 200, 250, 300, 350, 400], "Ni in a cycle": [0.048, 0.44, 2.7], "Si in a cycle": [0, 0, 0, 0, 0, 0, 0], "Ni from the precursor alone, with no sink for its carbon": [0, 0.17, 2.8], "Ni from the precursor alone, if its residues can form solids, and its carbon graphite, with no barrier": [0, 0.17, 2.8], "still_changing_in_the_last_cycle": "100 °C", "earlier_cycles_that_did_grow_where_the_last_doesn't,_if_ten_or_more": {"100 °C": 40, "125 °C": 34}, "C left in broken ligands by its first dose": [13, 13, 13, 12, 11, 6.7, 0.24], "at_125_°C_where_the_cycles_give_no_growth": {"left_on_each_nm2": {"Ni*": 7.0, "Ni(CH3NC(CH3)NCH2)*": 2.1, "H*": 1.5, "Ni(Me-amd)*": 0.72}, "most_limiting_step": "Ni(Me-amd)* + H* → Ni* + HMe-amd*, in the dose and purge of Ni(Me-amd)2. Its barrier on the bare face is 1.10 eV. Made ten times faster both ways, it raises the growth a few cycles later from 0.14 to 0.54, the most of 6 tried that pile up no residue. Over the last 20 of 200 more cycles the mean growth is 0.54 with that haste, and 0.14 without. It makes a bare adatom, which real growth may not need."}}, "rev-vdW-DF2, if every adsorbate crowds every other": {"50 to 125 °C": "no growth of NiSi, with solid Si3N4 favoured", "150 °C": "no growth of NiSi, with solid C favoured", "175 °C": "no growth of NiSi, with solid Si3N4 favoured", "200 to 650 °C": "unlimited growth, off the film's composition, with solid C favoured"}, "rev-vdW-DF2, if a metal atom can join or leave the film with one halogen, as at a kink": {"50 to 100 °C": "no growth of NiSi, with solid Si3N4 favoured", "125 to 150 °C": "no growth of NiSi, with solid C favoured", "175 to 550 °C": "unlimited growth, off the film's composition, with solid C favoured", "575 to 650 °C": "unlimited growth, off the film's composition"}}, "one_simulated_cycle": {"about": "Cycle 100 of rev-vdW-DF2's simulation at 175 °C, on each nm². Only the largest amounts are given.", "doses": [{"dose": "Ni(Me-amd)2", "gases_given_off_less_taken_up": {"CH3NC(CH3)NCH2(g)": 1.3, "H2(g)": 0.68, "Ni(Me-amd)2(g)": -0.67}, "left_after_its_purge": {"Ni*": 7.0, "Ni(CH3NC(CH3)NCH2)*": 2.9, "SiN(C(CH3)(NCH3))(CH3)*": 2.7, "NiCl*": 0.75, "H*": 0.11}, "change_in_solids": {"Ni(s)": 0.66}}, {"dose": "SiCl4", "gases_given_off_less_taken_up": {"H2(g)": 0.039}, "left_after_its_purge": {"Ni*": 7.0, "Ni(CH3NC(CH3)NCH2)*": 2.9, "SiN(C(CH3)(NCH3))(CH3)*": 2.7, "NiCl*": 0.76}, "change_in_solids": {}}, {"dose": "H2", "gases_given_off_less_taken_up": {"H2(g)": -0.048}, "left_after_its_purge": {"Ni*": 7.0, "Ni(CH3NC(CH3)NCH2)*": 2.9, "SiN(C(CH3)(NCH3))(CH3)*": 2.7, "NiCl*": 0.76, "H*": 0.13}, "change_in_solids": {}}], "atoms_still_piling_up_in_each_cycle": {"Cl": 0.0074, "Ni": 0.0074}}, "simulated_window_up_to_400_°C": {"rev-vdW-DF2": "none", "r²SCAN+rVV10": "none", "optB88-vdW": "none", "RPBE": "none", "agreement": "No functional has one.", "rev-vdW-DF2, if every adsorbate crowds every other": "none", "rev-vdW-DF2, if a metal atom can join or leave the film with one halogen, as at a kink": "none"}}